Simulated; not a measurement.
{"formula": "Ba2BiCu3O6", "space_group": "P4/mmm", "property": "magnetic ordering temperature, exchange couplings and magnons", "method": {"name": "r²SCAN linear response, with a classical Monte Carlo", "program": "The DFT code and UppASD 6.0.2"}, "notes": ["The spins are turned slightly, with all the electrons free to relax, and the energy is mapped on E = −Σ J e·e over pairs of unit vectors, so a positive J favours parallel spins.", "The response leaves out the U with which the crystal was relaxed.", "The Curie–Weiss temperature is much rougher than an ordering temperature, and can have the wrong sign where couplings compete.", "A coupling's neighbours are the number of such pairs that an atom of its first site has, on average.", "With the same couplings, quantum spins S would have mean-field and Curie–Weiss temperatures (S + 1)/S times as large as these classical ones.", "An element's sites are numbered as they come in the structure.", "The values leave out spin–orbit coupling.", "The remaining notes are on the crystal's structure and ground state.", "In our tests on ten oxides and oxychlorides of divalent Cu, the gap in r²SCAN with a U missed measured ones by 0.4 eV on average, and was from 1.0 too narrow to 0.4 too wide.", "r²SCAN+U can choose the wrong magnetic order, or give one to a crystal that really has none.", "Where Cu is beyond divalent, the gap and the moments can be false: r²SCAN with a U gave both to LaCuO₃, whose films are paramagnetic metals (Wang et al., arXiv:2504.07369, 2025)."], "caution": "Some of these results are doubtful; see the notes after them.", "structure": {"cell": {"a": 3.894, "c": 11.968}, "sites": [["Ba", "2g", 0, 0, 0.3084], ["Bi", "1a", 0, 0, 0], ["Cu", "1d", 0.5, 0.5, 0.5], ["Cu", "2h", 0.5, 0.5, 0.1469], ["O", "2h", 0.5, 0.5, 0.3487], ["O", "4i", 0, 0.5, 0.1298]], "relaxed_in": "r²SCAN+U (U = 3 eV on Cu)", "starting_structure": "a calculated one from the Alexandria database"}, "values": {"neel_temperature_K": 210, "mean_field_temperature_K": 368, "curie_weiss_temperature_K": -342, "model_keeps_the_order": true, "magnon_bandwidth_meV": 389, "fastest_magnon_speed_km_per_s": 120, "slowest_magnon_speed_km_per_s": 10, "mean_spins_with_what_they_induce_μB": {"Cu2": 0.66}, "chief_couplings": [{"pair": "Cu2–Cu2", "distance_Å": 3.52, "neighbours": 1, "spins": "opposed", "J_meV": -2.7}, {"pair": "Cu2–Cu2", "distance_Å": 3.89, "neighbours": 4, "spins": "opposed", "J_meV": -19.9}, {"pair": "Cu2–Cu2", "distance_Å": 5.25, "neighbours": 4, "spins": "parallel", "J_meV": 0.5}, {"pair": "Cu2–Cu2", "distance_Å": 5.51, "neighbours": 4, "spins": "parallel", "J_meV": 4.3}, {"pair": "Cu2–Cu2", "distance_Å": 7.79, "neighbours": 4, "spins": "parallel", "J_meV": -4.8}, {"pair": "Cu2–Cu2", "distance_Å": 8.45, "neighbours": 1, "spins": "opposed", "J_meV": -0.02}, {"pair": "Cu2–Cu2", "distance_Å": 8.71, "neighbours": 8, "spins": "opposed", "J_meV": -1.1}, {"pair": "Cu2–Cu2", "distance_Å": 11.01, "neighbours": 4, "spins": "parallel", "J_meV": 1.6}]}, "ground_state": {"method": "r²SCAN+U", "program": "dft", "energy_above_hull_meV_per_atom": 38, "magnetic_order": "antiferromagnetic"}, "notes_on_the_results": {"notes": ["In this calculation it is an insulator, with a gap of 0.12 eV. That is judged on a k-mesh, between whose points so narrow a gap may close.", "All of one atom's couplings add up to: Cu2 +95.2 meV. In such a sum each counts as positive where it favours this order. The model fades them out between 7 and 14 Å, and each sum is of the faded ones, though the chief couplings are given whole. In the model, parallel spins lie 92 meV per spin above this order, with the structure held.", "In the model this order is stable against every small turn, so no spiral, canting or other order lies lower.", "In one direction its order has next to no stiffness, since its layers or chains are hardly coupled or since couplings cancel, and a lone layer or chain of such spins never quite orders. So the Monte Carlo's figure is only an estimate: the temperature at which the order spreads across the finite sample that was simulated, or across one of its layers. Whether and where the real crystal orders would depend on its anisotropy and on quantum fluctuations, which are left out.", "The magnons are from linear spin-wave theory without anisotropy. The highest magnons lie above this calculation's gap of about 0.12 eV, though the theory assumes that they lie far below the electrons' own excitations. So their bandwidth may be far too high.", "The response is on a k-mesh of 72 points, with a smearing of 0.05 eV. The DFT code warned that this smearing is too wide for a gap on that mesh, so the couplings may be far from those at 0 K. The DFT code warned that this mesh is coarse for partly filled bands, so the couplings may be far off.", "On Cu, r²SCAN's magnons are probably too high, as Sr₂CuO₂Cl₂'s are by nearly half."]}, "run_times": {"this_property": ["r²SCAN single point (24 atoms, 75 k-points, spin-polarised, light settings): 50 s on 4 vCPUs (AMD EPYC).", "r²SCAN single point with exchange couplings (24 atoms, 72 k-points, spin-polarised): 8.1 min on 16 vCPUs (Intel Xeon).", "UppASD, classical Heisenberg Monte Carlo temperature scan with the model's ground state and spin waves (4 spins and 232 couplings per cell, supercells of some thousands of spins): 5.2 min on 2 vCPUs (AMD EPYC).", "Together these used 2.4 vCPU-hours."]}}